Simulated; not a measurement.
{"formula": "YRh4Al8", "space_group": "I4/mmm", "property": "plasma frequency and Fermi velocity", "method": {"name": "r²SCAN", "program": "The DFT code and BoltzTraP2 26.3.1", "known_error": "In our tests on 28 metals, its plasma frequencies missed the measured ones by 13% in the median and were mostly too high, most of all in the magnets Fe and FeSn, at 1.7 and 2.6 times the measured."}, "notes": ["BoltzTraP2 interpolated the bands from 4626 irreducible k-points. The sums over the Fermi surface are at 300 K, without spin–orbit coupling. The plasma frequency is Drude's, unscreened. All electrons are taken to have one mean free path λ, which isn't calculated. Correlations that make electrons heavier are left out."], "structure": {"cell": {"a": 8.631, "c": 5.422}, "sites": [["Y", "2a", 0, 0, 0], ["Rh", "8f", 0.25, 0.25, 0.25], ["Al", "8i", 0.3425, 0, 0], ["Al", "8j", 0.2758, 0.5, 0]], "relaxed_in": "r²SCAN", "starting_structure": "a calculated one from the Alexandria database"}, "values": {"plasma_frequency_eV": 3.87, "rms_fermi_velocity_1e5_m_per_s": 4.52, "resistivity_times_mean_free_path_1e-16_ohm_m2": 17.0, "lowest_plasma_frequency_eV": 3.56, "highest_plasma_frequency_eV": 4.02, "resistivity_times_mean_free_path_along_best_axis_1e-16_ohm_m2": 15.9, "resistivity_times_mean_free_path_along_worst_axis_1e-16_ohm_m2": 19.5}, "ground_state": {"method": "r²SCAN", "program": "dft", "energy_above_hull_meV_per_atom": 89, "magnetic_order": "none"}, "notes_on_the_results": {"notes": ["The plasma frequency is 4.02 eV in the ab plane and 3.56 along c, with a root mean square of 3.87. On their own k-mesh, these sums have 0.44 states per eV and atom at the Fermi level.", "The resistivity times λ is 15.9 × 10⁻¹⁶ Ω m² in the ab plane and 19.5 along c, with a harmonic mean of 17.0."]}, "run_times": {"this_property": ["r²SCAN single point with band energies (13 atoms, 256 k-points, bands at 46 k-points): 8 s on 4 vCPUs (AMD EPYC).", "r²SCAN single point with band energies, 14 runs (13 atoms, 256 k-points): from 8 s (bands at 120 k-points) to 25 s (bands at 1,157 k-points) on 16 vCPUs (AMD EPYC), summing to 3.5 min.", "BoltzTraP2, band interpolation and Boltzmann transport, 5 runs (13 atoms, 6 bands): from 5 s (46 irreducible k-points) to 22 s (1,765 irreducible k-points) on 4 vCPUs (Intel Xeon), summing to 46 s.", "BoltzTraP2, band interpolation and Boltzmann transport (13 atoms, 6 bands, 4,626 irreducible k-points): 2.2 min on 32 vCPUs (AMD EPYC).", "Together these used 2.2 vCPU-hours."]}}